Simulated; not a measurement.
{"title": "A matched pair for the selective deposition of W: WCl₅, with BuSH as the inhibitor, on TiN(100) and on SiO₂", "precursor": "WCl₅ [tungsten pentachloride]", "inhibitor": "BuSH [butanethiol]", "co-reactant": "H₂ [hydrogen]", "series": ["Selective deposition: each precursor, after BuSH [butanethiol], on two surfaces. The first is bare TiN(100), and the second is amorphous SiO₂ with 4.1 OH per nm²", "Selective deposition: WCl₅ [tungsten pentachloride], after each inhibitor, on two surfaces. The first is bare TiN(100), and the second is amorphous SiO₂ with 4.1 OH per nm²"], "method": "Plane-wave PAW DFT, on periodic slabs. Learned potentials quenched any glass and proposed the poses and paths, and r²SCAN+rVV10 refined the lowest, so it gives the structures, bond lengths and charges. The other functionals' energies are single points on those structures, with hybrids only where the slab has a gap. A lower pose or path may exist, and only a few sorts of first reaction were searched. On a layer those were up to three sorts at what is left of the surface, and one attack on the inhibitor.", "known_errors": "Such calculations failed our test of whether they predict a measured selectivity. A kinetic rule, which we fixed beforehand, turned their energies into a call of growth on one surface, on the other, or with no selectivity. It was right for 22 of 50 published cases (44%), where always saying “no selectivity” is right for 25. Of the 25 selective cases it got 6 and had 3 backwards, and it called 9 of the other 25 selective. Where all the functionals agreed it was right for 19 of 38. On 24 further cases it got 11, as does that same guess. This tests the slabs, the energies and that rule together, and says nothing of any one energy's accuracy. The simpler comparisons of rates that are given here weren't tested themselves, and neither they nor the methods' agreement should be read as a forecast of whether or where a film grows. Each surface is one small, ideal patch, which is taken to stay as it is. A rate is that of the most reactive site that was found, however scarce, so a face with few such sites can seem as reactive as one with many. Steps, grain boundaries, dirt, later reactions, the precursor's decomposition in the gas and the growth of nuclei are left out, so a ratio of first steps' rates isn't a film's selectivity. This method's transition states missed our check against measurements: r²SCAN+rVV10 put 18 of 19, mostly of small molecules on silicon and metals, lower against the gas than experiments do, and was off by 0.38 eV on average (76% of their mean size, or 3.7 decades in a rate at 250 °C), and rev-vdW-DF2 by 0.30 eV (59%). A second check judged r²SCAN+rVV10's mean errors by pass marks that we fixed beforehand. Its measurements are mostly of small molecules, and its desorptions mostly of weakly bound ones, near 200 K. The 55 free-energy barriers to desorption from metals were 22% off, mostly too high, which passes, but is no better than guessing one value for all (rev-vdW-DF2 was 30% off, mostly too low, and misses). Without Au and Ag r²SCAN+rVV10's error is 32%, which would miss. The 31 on bare oxides and graphite were 18% off, which passes (rev-vdW-DF2 was 29% off, and misses). The 20 prefactors of desorption were 1.5 decades off, mostly too high, which only just passes, but is no better than guessing one value for all. The 16 free-energy barriers to a first reaction on metals were 26% off, mostly too low, which misses (rev-vdW-DF2 was 26% off, mostly too low, and misses). The 14 free-energy barriers to a layer's decomposition on metals were 51% off, mostly too high, which misses, and is no better than guessing one value for all (rev-vdW-DF2 was 50% off, and misses). The worst was four times too high, in a perfect layer that left its fragments no free site, and 3 more layers gave no value. The 10 chances that a precursor reacts at a collision were 4.2 decades off, too high in 8, which misses, and is no better than guessing one value for all (rev-vdW-DF2 was 4.0 decades off, too high in 8, and misses). About half of those references are our estimates from the dose that saturates a face, whereas the calculation is for its best site. The 12 chances that H₂ or CH₄ reacts at a collision with a metal were 1.6 decades off, too high in 12, which passes (rev-vdW-DF2 was 1.0 decades off, too high in 10, and passes). The 43 full layers' densities were 27% off, which misses. On metals the outcome was right for 42 of 43 molecules that react on heating, and 18 of 27 that leave whole, which misses. Another 5 of its slowest cases hadn't ended. No rate was checked for a precursor of Mo, Ru or Hf, on a native oxide, or for any precursor on a layer. The SiO₂ slab isn't in its lowest form. The values here count from the slab as it was prepared, unless they say otherwise.", "definitions": "Energies are electronic ones, in eV, with no zero-point term. A binding energy, a top and a reaction energy count from the surface and the molecule apart, and are negative where they lie lower. A reaction's top is its highest saddle, or what stands in for one, and its products may lie higher still. Its barrier is that top above the whole molecule's bound state, as it's given. No barrier was searched between that state and the gas or a path's start, so the desorption barrier is taken as the binding's size. A reaction's values are those of the site where its path was followed, and its product may lie lower at another. A table of the fastest reaction's rates takes each method's own fastest at each temperature. But on a layer each reaction's way in from the gas was followed too, and gives the top where it's the harder step. A layer's loss counts from the intact layer, with any co-reactant apart. It's that of one of the better-held molecules, so a weaker one may go sooner, and the last ones later. A method that has no value for it is given r²SCAN+rVV10's in the fates. Those and the uptakes are a freshly dosed layer's, before any co-reactant. A star marks what is bound to the surface, and ·H a molecule or ligand that has taken up a hydrogen.", "rates": {"about": "Rates are by transition-state theory, from each named method's energies on r²SCAN+rVV10's structures, with a value for each temperature. The spread is the range of the methods' logarithms. rev-vdW-DF2 and optB88-vdW are close kin, so their agreement shows little. Gases are ideal, with their translation, rigid rotation, symmetry number and spin. Calculated vibrations are r²SCAN+rVV10's harmonic ones, of the whole molecule and of the surface's light atoms that it engages. A small imaginary one counts as real, and any under 50 cm⁻¹ is raised to that. Vibrations from the clean face are r²SCAN+rVV10's harmonic ones for the same sort of state without the inhibitor, so they leave out any entropy that crowding takes. Estimated vibrations come from a rule of ours, which turns a gas's rigid motions into soft vibrations and is fitted to calculated ones, so their prefactors are only typical ones. On 919 calculated states, most of them outside that fit, it misses the free energy's thermal part by 12% on average (about 13-fold in a rate at 280 °C), and by far more with bulky ligands, so it's shifted to match a like calculated state where there is one. Every site is taken to cover 0.2 nm², to match the calculated one, to ignore its neighbours and to trap each molecule that strikes it while it's empty. Desorption follows from that by detailed balance. “At once” marks a constant over kT/h, about 10¹³ s⁻¹, where this theory fails and no spread is given. A reaction's rate is how fast an unreacted site is converted for good, if that were its only reaction. A product can fall back until its by-product leaves, or until a further step uses it up, which is assumed to take a second. Only the time that a site spends unreacted is counted, so a rate can exceed that step's. A layer's group that leaves as a molecule counts as lost only once it's in the gas. An H atom that splits off an arriving molecule on a metal is assumed not to return. The rate includes the wait for a molecule, so it can't exceed the collisions, and methods that all reach that limit may still differ on the barrier. Tunnelling, other conformers and a weakly bound molecule's free gliding are left out, so the spread isn't the whole error. These are single steps on an ideal face, and not rates of growth.", "celsius": [250, 400, 550], "pressures_Pa": {"precursor": 10, "inhibitor": 100, "co-reactant": 100}}, "surfaces": {"TiN(100)": {"is": "bare TiN(100)", "work_function_eV": {"r²SCAN+rVV10": 2.79}}, "SiO₂": {"is": "amorphous SiO₂ with 4.1 OH per nm²", "note": "This is one patch of 1.5 nm² of one glass, whose sites differ from each other and from other patches'. It has strained small rings, and hollows about 5 Å deep.", "slab's_band_edges_from_the_vacuum_eV": {"r²SCAN+rVV10": {"highest_filled": -8.15, "lowest_empty": -1.93}, "HSE06-D3(BJ)": {"highest_filled": -9.09, "lowest_empty": -1.75}}}}, "precursor_on_the_clean_surfaces": {"TiN(100)": {"cell": "1.16 nm², 104 atoms before the gas, 3×3 k-points and 510 eV", "whole_molecule": {"held_by": "1 bond between its W and the face's N and 4 bonds between its Cl and the face's Ti", "shortest_distances_Å": {"its W to the face's N": 2.14, "its Cl to the face's Ti": 2.42}, "its_most_stretched_bond": "W–Cl, by 9%", "bader_charge_of_the_bound_molecule_e": -1.29, "binding_energy_eV": {"r²SCAN+rVV10": -5.82, "rev-vdW-DF2": -5.18, "optB88-vdW": -5.33, "spread": "0.64 eV (11%)"}, "vibrations": "calculated", "desorption": {"log10_prefactor_per_second_at_400_C": 19.2, "log10_rate_constant_per_second": {"r²SCAN+rVV10": [-35.5, -23.3, -15.6], "rev-vdW-DF2": [-29.3, -18.5, -11.6], "optB88-vdW": [-30.8, -19.7, -12.6], "spread": [6.2, 4.0]}}}, "fastest_reaction_by_r²SCAN+rVV10_at_400_C": {"equation": "WCl₅ → WCl₄* + Cl*", "doubts": ["Some of these results are doubtful; see the notes after them."], "sort": "scission of its W–Cl bond", "lengths_at_its_top_Å": {"W–Cl, parting": 3.32}, "bader_charge_of_the_gas's_atoms_at_its_end_e": -1.61, "reaction_energy_eV": {"r²SCAN+rVV10": -5.9, "rev-vdW-DF2": -5.25, "optB88-vdW": -5.43, "spread": "0.65 eV (11%)"}, "vibrations": "calculated", "log10_prefactor_per_second_at_400_C": 12.8, "notes_on_the_results": {"doubts": ["By r²SCAN+rVV10 at 400 °C its product mostly falls back, so its rate rests on the assumed further step, and would be higher if that is quicker."]}}}, "SiO₂": {"cell": "1.45 nm², 101 atoms before the gas, 1×1 k-points and 540 eV", "whole_molecule": {"held_by": "1 bond between its W and the face's O and 3 hydrogen bonds between its Cl and the face's H", "shortest_distances_Å": {"its W to the face's O": 2.2, "its Cl to the face's H": 2.15}, "its_most_stretched_bond": "W–Cl, by 5%", "bader_charge_of_the_bound_molecule_e": -0.04, "binding_energy_eV": {"r²SCAN+rVV10": -1.17, "rev-vdW-DF2": -0.98, "optB88-vdW": -1.15, "HSE06-D3(BJ)": -1.2, "spread": "0.22 eV (19%)"}, "vibrations": "calculated", "desorption": {"log10_prefactor_per_second_at_400_C": 17.8, "log10_rate_constant_per_second": {"r²SCAN+rVV10": [7.5, 9.8, 11.3], "rev-vdW-DF2": [9.3, 11.2, 12.4], "optB88-vdW": [7.7, 10.0, 11.4], "HSE06-D3(BJ)": [7.2, 9.6, 11.0], "spread": [2.1, 1.6, 1.4]}}}, "fastest_reaction_by_r²SCAN+rVV10_at_400_C": {"equation": "O–H* + WCl₅ → O–WCl₄* + HCl", "doubts": ["Some of these results are doubtful; see the notes after them."], "sort": "exchange of its Cl with the face's O–H", "lengths_at_its_top_Å": {"O–H, parting": 2.39, "H–Cl, forming": 1.3, "W–O, forming": 1.86}, "reaction_energy_with_the_by_product_in_the_gas_eV": {"r²SCAN+rVV10": -0.64, "rev-vdW-DF2": -0.42, "optB88-vdW": -0.58, "HSE06-D3(BJ)": -0.64, "spread": "0.22 eV (34%)"}, "the_same_with_the_product_settled_to_a_lower_form_which_the_rates_do_not_use_eV": {"r²SCAN+rVV10": -0.91, "rev-vdW-DF2": -0.72, "optB88-vdW": -0.87, "HSE06-D3(BJ)": -0.96, "spread": "0.24 eV (26%)"}, "desorption_barrier_of_the_by_product_eV": "The products lie under 0.1 eV higher apart than where the path ended, which may be a strained state.", "vibrations": "calculated", "log10_prefactor_per_second_at_400_C": 13.7, "notes_on_the_results": {"doubts": ["Another proposed path, which might be lower, came to nothing in DFT.", "Its saddle is very loose, or another motion's."]}}, "other_reactions": [{"equation": "WCl₅ → WCl₄* + Cl*", "r²SCAN+rVV10": {"reaction_energy_eV": -1.25}}]}}, "inhibitor_on_the_clean_surfaces": {"TiN(100)": {"cell": "1.16 nm², 104 atoms before the gas, 3×3 k-points and 510 eV", "whole_molecule": {"held_by": "1 bond between its S and the face's Ti", "shortest_distances_Å": {"its S to the face's Ti": 2.68}, "bader_charge_of_the_bound_molecule_e": -0.04, "binding_energy_eV": {"r²SCAN+rVV10": -1.06, "rev-vdW-DF2": -0.93, "optB88-vdW": -1.07, "spread": "0.14 eV (13%)"}, "vibrations": "calculated", "desorption": {"log10_prefactor_per_second_at_400_C": 17.3, "log10_rate_constant_per_second": {"r²SCAN+rVV10": [8.3, 10.3, 11.6], "rev-vdW-DF2": [9.6, 11.3, 12.4], "optB88-vdW": [8.2, 10.3, 11.5], "spread": [1.4, 1.0, 0.9]}}}, "fastest_reaction_by_r²SCAN+rVV10_at_400_C": {"equation": "BuSH → SBu* + H*, by S–H scission, with the H going to the face's N", "doubts": ["Some of these results are doubtful; see the notes after them."], "sort": "scission of its S–H bond at the face's N", "lengths_at_its_top_Å": {"S–H, parting": 1.55, "H–N, forming": 1.45}, "bader_charge_of_the_gas's_atoms_at_its_end_e": -0.27, "vibrations": "calculated and estimated", "log10_prefactor_per_second_at_400_C": 13.5, "notes_on_the_results": {"doubts": ["By r²SCAN+rVV10 at 400 °C its H could return within a second, so its rate holds only if that H is carried off."]}}, "other_reactions": [{"equation": "BuSH → SBu* + H*, by S–H scission, on the face's metal atoms"}, {"equation": "BuSH → SH* + C₄H₉*", "notes_on_the_results": {"doubts": ["At 400 °C its product mostly falls back."]}}]}, "SiO₂": {"cell": "1.45 nm², 101 atoms before the gas, 1×1 k-points and 540 eV", "whole_molecule": {"held_by": "2 hydrogen bonds between its S and the face's H", "shortest_distances_Å": {"its S to the face's H": 2.17}, "bader_charge_of_the_bound_molecule_e": 0.09, "binding_energy_eV": {"r²SCAN+rVV10": -0.94, "rev-vdW-DF2": -0.9, "optB88-vdW": -1.14, "HSE06-D3(BJ)": -1.03, "ωB97M-V": -0.94, "spread": "0.24 eV (26%)"}, "vibrations": "calculated", "desorption": {"log10_prefactor_per_second_at_400_C": 17.2, "log10_rate_constant_per_second": {"r²SCAN+rVV10": [9.5, 11.2, 12.3], "rev-vdW-DF2": [9.9, 11.6, 12.6], "optB88-vdW": [7.5, 9.7, 11.1], "HSE06-D3(BJ)": [8.6, 10.6, 11.8], "ωB97M-V": [9.5, 11.3, 12.3], "spread": [2.4, 1.9, 1.5]}}}, "fastest_reaction_by_r²SCAN+rVV10_at_400_C": {"equation": "OH* + BuSH → SBu* + H₂O", "sort": "condensation of its S–H with the face's O–H group", "lengths_at_its_top_Å": {"S–H, parting": 1.68, "Si–O, parting": 1.74, "H–O, forming": 1.16, "Si–S, forming": 2.47}, "desorption_barrier_of_the_by_product_eV": {"r²SCAN+rVV10": 0.2, "rev-vdW-DF2": 0.06, "optB88-vdW": 0.13, "HSE06-D3(BJ)": 0.06, "ωB97M-V": 0.17, "spread": "0.14 eV (70%)"}, "vibrations": "calculated", "log10_prefactor_per_second_at_400_C": 11.9}, "other_reactions": [{"equation": "BuSH → SBu* + H*, by S–H scission, opening one of the face's Si–O bonds", "notes_on_the_results": {"doubts": ["At 400 °C its product mostly falls back.", "A path with a saddle 0.12 eV lower was passed over, for its poorer product or its other stages."]}}]}}, "inhibitor_layers": {"TiN(100)": {"form": "a layer of C₄H₉S from BuSH, held by S–Ti bonds (BuSH → C₄H₉S* + ½ H₂)", "doubts": ["Some of these results are doubtful; see the notes after them."], "molecules_in_the_cell": 10, "molecules_per_nm2": 5.6, "height_Å": 7.6, "bonds_to_the_face": {"S–Ti": {"for_each_molecule": 1.8, "mean_Å": 2.59}}, "share_of_the_face_hidden_from_above": 1.0, "widest_opening_from_above_Å": 0.1, "widest_opening_with_one_missing_Å": 0.3, "energy_of_adding_the_first_eV": {"r²SCAN+rVV10": -1.57, "rev-vdW-DF2": -1.33, "optB88-vdW": -1.49, "spread": "0.24 eV (15%)"}, "loss_by_heat": {"equation": "C₄H₉S* → C₄H₉* + S*", "doubts": ["Like thiolates on this face pass their alkyl to a neighbour's S, over far lower tops. No such path was calculated here, so the layer may go sooner than this.", "Some of these results are doubtful; see the notes after them."], "reaction_energy_eV": {"r²SCAN+rVV10": 2.25, "rev-vdW-DF2": 2.47, "optB88-vdW": 2.38, "spread": "0.22 eV (10%)"}, "vibrations": "calculated and estimated", "notes_on_the_results": {"doubts": ["By r²SCAN+rVV10 at 400 °C its product mostly falls back, so its rate of crossing is an upper limit on its decomposing by this path.", "A stretch of its way has no located saddle, and a higher one may lie there.", "In C₄H₉S* → C₄H₉* + S* nothing was followed to the gas. Its products lie where the path ended, which may be far above their lowest places. So the molecule may decompose nearly as fast as it crosses that top.", "The layer is crowded, in that its weakest molecule gains up to 0.6 eV less than a lone one in r²SCAN+rVV10. Any one molecule's loss can relieve that, so a fast loss may only thin the layer."]}}, "loss_by_H₂": {"equation": "C₄H₉S* + H₂ → BuSH + H* (one of its paths)", "doubts": ["Some of these results are doubtful; see the notes after them."], "vibrations": "calculated", "notes_on_the_results": {"doubts": ["A stretch of its way has no located saddle, and a higher one may lie there.", "This is of H₂'s binding. No bound state of the whole molecule was found.", "The layer is crowded, in that its weakest molecule gains up to 0.6 eV less than a lone one in r²SCAN+rVV10. Any one molecule's loss can relieve that, so a fast loss may only thin the layer."]}}, "notes_on_the_results": {"doubts": ["The program warned of the cell with 8 molecules (density in vacuum).", "The program warned of the cell with 10 molecules (density in vacuum).", "The program warned of the cell with 11 molecules (density in vacuum)."]}}, "SiO₂": {"form": "a layer of C₄H₉S from BuSH, held by S–Si bonds, in place of some of the face's OH (BuSH + OH* → C₄H₉S* + H₂O)", "molecules_in_the_cell": 5, "molecules_per_nm2": 3.4, "height_Å": 3.5, "bonds_to_the_face": {"S–Si": {"for_each_molecule": 1.0, "mean_Å": 2.11}}, "share_of_the_face_hidden_from_above": 0.94, "widest_opening_from_above_Å": 1.6, "widest_opening_with_one_missing_Å": 2.4, "face's_protons_left_in_the_cell": {"O–H": 1}, "energy_of_adding_the_first_eV": {"r²SCAN+rVV10": 0.24, "rev-vdW-DF2": 0.19, "optB88-vdW": 0.06, "HSE06-D3(BJ)": 0.06, "ωB97M-V": 0.2, "spread": "0.18 eV (75%)"}, "notes_on_the_results": {"doubts": ["By r²SCAN+rVV10 this form wouldn't be taken up in 100 s at 100 Pa and then stay for a second, between 100 and 300 °C, so the layer may not form.", "At 200 °C, with the inhibitor at 100 Pa and what it gives off at 0.1 Pa, this layer's free energy is about 1.7 eV a cell above that of the clean face, by r²SCAN+rVV10 and a lone molecule's thermal terms. So it would fill only with more of the inhibitor, or less of that gas."]}}}, "precursor_on_a_full_layer": {"TiN(100)": {"cell": "1.78 nm², with 300 atoms in the slab and its layer, 2×2 k-points and a cutoff of 510 eV", "whole_molecule": {"held_by": "no bond or hydrogen bond, going by distances", "shortest_distances_Å": {"its Cl to an inhibitor's H": 2.85}, "height_of_its_W_above_the_undisturbed_layer's_highest_heavy_atom_Å": 3.6, "bader_charge_of_the_bound_molecule_e": -0.34, "binding_energy_eV": {"r²SCAN+rVV10": -0.66, "rev-vdW-DF2": -0.56, "optB88-vdW": -0.74, "spread": "0.18 eV (27%)"}, "vibrations": "estimated", "desorption": {"log10_prefactor_per_second_at_400_C": 17.0, "log10_rate_constant_per_second": {"r²SCAN+rVV10": [12.0, 13.1, "at once"], "rev-vdW-DF2": [12.9, "at once", "at once"], "optB88-vdW": [11.2, 12.6, "at once"], "spread": [1.7, null, null]}}}, "notes_on_the_results": {"doubts": ["The search met a form of the layer that lies 0.61 eV below the one that it was given, and its energies count from that."]}}, "SiO₂": "It wasn't calculated, since this layer isn't shown to stay at any of these temperatures, by any of the methods."}, "precursor_on_a_layer_with_one_molecule_missing": {"TiN(100)": {"cell": "1.78 nm², with 286 atoms in the slab and its layer, 2×2 k-points and a cutoff of 510 eV", "not_searched": ["The products of scission of its W–Cl bond didn't keep their bonds as DFT relaxed them."], "whole_molecule": {"held_by": "no bond or hydrogen bond, going by distances", "shortest_distances_Å": {"its Cl to an inhibitor's H": 2.83}, "height_of_its_W_above_the_undisturbed_layer's_highest_heavy_atom_Å": 2.3, "bader_charge_of_the_bound_molecule_e": -0.38, "binding_energy_eV": {"r²SCAN+rVV10": -0.77, "rev-vdW-DF2": -0.69, "optB88-vdW": -0.93, "spread": "0.24 eV (31%)"}, "vibrations": "estimated", "desorption": {"log10_prefactor_per_second_at_400_C": 17.0, "log10_rate_constant_per_second": {"r²SCAN+rVV10": [10.9, 12.3, 13.1], "rev-vdW-DF2": [11.6, 12.9, "at once"], "optB88-vdW": [9.3, 11.1, 12.1], "spread": [2.3, 1.8, null]}}}, "notes_on_the_results": {"doubts": ["The search met a form of the layer that lies 0.19 eV below the one that it was given, and its energies count from that."]}}, "SiO₂": "It wasn't calculated, since this layer isn't shown to stay at any of these temperatures, by any of the methods."}, "comparison": {"about": "These are calculated steps on ideal slabs, and no forecast of whether or where a film grows, even where the methods agree. A rule that we built on such steps called 22 of 50 published cases of selective deposition rightly (44%), where always saying “no selectivity” gets 25. What follows comes from the same states as the rates above. The precursor's uptake is how often an empty site gains it for at least a second. Where the bound molecule stays that long, every collision is assumed to count, less any that a calculated saddle before that state turns back. Otherwise it's the collisions times the chance of its likeliest reaction that leaves its central atom there. It has a range where a product can fall back or carry that atom off, or where the whole molecule, if it ignored its neighbours, would fill most sites but leaves within a second, as the further step that uses that state up takes a second or no time. Where r²SCAN+rVV10 has a by-product leave within that second, its calculated exit is the further step, and gives no range. By our own criterion the inhibitor stays where a lone molecule takes the layer's form within 100 s at 100 Pa, and then can't return to the gas within a second. A form that loses an H to a metal, or an acidic one to a bare metallic nitride's N or a metal's adsorbed O (whose hop to the metal is assumed), stays instead unless it's over 0.2 eV uphill in free energy, with that H adsorbed or gone as H₂ at 0.1 Pa, and always where we lack the H's energy. The layer is then taken to be complete, unless heat removes one of its molecules, or takes one over the top of a scission on a metal (other than a β hydrogen's), within a second, which may only thin it, and the precursor then has no rate. Nor has it where a form that wouldn't last crosses such a top, or loses one of two fragments other than H, sooner than it returns to the gas. Otherwise, where no form stays the surface is taken to be clean, though a few molecules may still break there, and where only another form does, whose layer wasn't calculated, the precursor has no rate. A layer is full by our own cut-off on what a further molecule gains, and a missing molecule's site is as it was before the inhibitor came. Further bonds, cross-links and reactions of a molecule's leftover ligands are left out, and only a few sorts of loss were searched. A form that has given off a by-product is assumed not to return, though on a hydroxylated oxide it might, by taking a neighbouring OH's proton.", "the_inhibitor's_fate": {"TiN(100)": {"note": "These leave out a possible way of decomposing, which wasn't searched.", "r²SCAN+rVV10": ["stays", "stays", "stays unless it decomposes"], "rev-vdW-DF2": ["stays", "stays", "stays unless it decomposes"], "optB88-vdW": ["stays", "stays", "stays unless it decomposes"]}, "SiO₂": {"r²SCAN+rVV10": ["reacts too slowly to stay", "reacts too slowly to stay", "reacts too slowly to stay"], "rev-vdW-DF2": ["reacts too slowly to stay", "reacts too slowly to stay", "reacts too slowly to stay"], "optB88-vdW": ["reacts too slowly to stay", "reacts too slowly to stay", "reacts too slowly to stay"], "HSE06-D3(BJ)": ["reacts too slowly to stay", "reacts too slowly to stay", "reacts too slowly to stay"], "ωB97M-V": ["reacts too slowly to stay", "reacts too slowly to stay", "reacts too slowly to stay"]}}, "log10_of_the_precursor's_uptake_on_TiN(100)_over_that_on_SiO₂": {"without the inhibitor": {"r²SCAN+rVV10": [0.1, 0.7, 1.2], "rev-vdW-DF2": [1.3, 2.0, 2.3], "optB88-vdW": [0.1, 0.7, 1.2], "spread": [1.2, 1.3, 1.1]}}, "at_400_C": {"the inhibitor": "By r²SCAN+rVV10, on TiN(100) the inhibitor stays, and on SiO₂ it reacts too slowly to stay. On TiN(100) the layer's form lasts only if the H that it loses is carried off. On TiN(100) the layer may decompose far sooner than calculated, by a scission that wasn't searched.", "without the inhibitor": "By r²SCAN+rVV10, on TiN(100) the precursor binds by 5.8 eV and stays, and is assumed to be taken up at every collision, which is an upper limit, as any barrier on its way in is left out. On SiO₂ the precursor is taken up by reacting (O–H* + WCl₅ → O–WCl₄* + HCl), at about 10^3 s⁻¹. Its calculated uptake is within tenfold on the two by r²SCAN+rVV10 and optB88-vdW, but at least tenfold faster on TiN(100) by rev-vdW-DF2. It's over 1 s⁻¹ on both by all 3 methods."}}, "run_times": {"about": "Measured hours of all the calculations that this pair draws on, most of which other records share. A card is a GPU.", "programs": ["dft", "dft", "PET-MAD-S 1.6.0", "simple-dftd3 1.7"], "r²SCAN+rVV10": {"core_hours": 2269.92}, "rev-vdW-DF2": {"core_hours": 226.9}, "optB88-vdW": {"core_hours": 261.41}, "HSE06-D3(BJ)": {"core_hours": 24.94, "card_hours": 0.09}, "ωB97M-V": {"core_hours": 0.53, "card_hours": 0.15}, "searches, and other runs": {"core_hours": 992.67, "card_hours": 0.24}}}